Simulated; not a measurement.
{"formula": "CrHPO3·2H2O", "space_group": "P2_12_12_1", "property": "refractive index and optical absorption", "method": {"name": "r²SCAN+U by independent particles, moved to HSE06's gap, without excitons, local fields, phonons or spin–orbit coupling", "program": "dft", "known_error": "We have no test on magnets, and in our tests on 54 other crystals with direct gaps over 1.2 eV, it missed the refractive index measured below the gap by 3% on average."}, "notes": ["In a magnet one shift for all transitions is crude, and those within an ion's own shell, which colour many such crystals, are missing.", "The onsets share the error of HSE06's gap. In our tests on 44 magnetic insulators of 3d metals, HSE06 missed the measured gap, mostly an edge of absorption, by 0.7 eV on average, and was usually too wide.", "The remaining notes are on the crystal's structure and ground state.", "In our tests on oxides, the gap in r²SCAN with a U missed measured ones by 0.5 eV on average, and was about as often too wide as too narrow.", "r²SCAN+U can choose the wrong magnetic order, or give one to a crystal that really has none."], "structure": {"cell": {"a": 6.755, "b": 7.501, "c": 9.19}, "sites": [["Cr", "4a", 0.2272, 0.034, 0.0934], ["H", "4a", 0.0229, 0.448, 0.1561], ["H", "4a", 0.0709, 0.6455, 0.1784], ["H", "4a", 0.1209, 0.3207, 0.9375], ["H", "4a", 0.1309, 0.6944, 0.8883], ["H", "4a", 0.1926, 0.6228, 0.5341], ["P", "4a", 0.016, 0.3173, 0.6489], ["O", "4a", 0.0048, 0.4699, 0.5382], ["O", "4a", 0.0245, 0.8816, 0.6955], ["O", "4a", 0.0356, 0.0578, 0.3081], ["O", "4a", 0.191, 0.2967, 0.0308], ["O", "4a", 0.217, 0.2237, 0.644]], "relaxed_in": "r²SCAN+U (U = 1 eV on Cr)", "starting_structure": "a calculated one from the Materials Project"}, "values": {"refractive_index_at_long_wavelengths": 1.57, "electronic_permittivity": 2.47, "refractive_index_at_589_nm": 1.59, "refractive_index_at_589_nm_by_polarisation": {"along a": 1.59, "along b": 1.58, "along c": 1.58}, "birefringence_at_long_wavelengths": 0.013, "birefringence_at_589_nm": 0.014, "abbe_number": 64, "onset_of_direct_absorption_at_1_per_μm_eV": 4.54, "onset_above_band_gap_eV": 0.03, "onset_of_direct_absorption_at_10_per_μm_eV": 7.64, "direct_absorption_at_589_nm_per_μm": 0, "efficiency_of_an_ideal_solar_cell_0.5_μm_thick_by_direct_absorption_percent": 0.0}, "ground_state": {"method": "r²SCAN+U", "program": "dft", "energy_above_hull_meV_per_atom": 49, "magnetic_order": "antiferromagnetic"}, "notes_on_the_results": {"notes": ["Every transition is moved up by 1.83 eV, which makes the least direct gap 4.51 eV, as in HSE06. That is also its band gap.", "The transition across r²SCAN+U's least direct gap, at Γ, is weak: its Kane energy 2|p|²/m is 0.01 eV, as a mean over polarisations (0.00 along a, 0.03 along b and 0.01 along c). That is summed over the 2 transitions within about 0.03 eV of the lowest. No transition at that point up to 3.0 eV higher has a mean Kane energy of 1 eV.", "Some polarisation reaches 1 per μm at 4.53 eV, and each has done so by 4.83 eV. But they don't all reach it at once until 5.31 eV. By axis, it is first reached at 4.55 eV along a, 4.53 eV along b and 4.83 eV along c.", "Up to 12 eV, the mean ε₂, smoothed, has peaks of 0.26 at 6.0 eV, 0.26 at 6.7 eV, 0.49 at 7.7 eV and 2.8 at 11.1 eV."]}, "run_times": {"this_property": ["HSE06 single point with band energies (48 atoms, 3×3×3 k-mesh, bands at 8 k-points, spin-polarised): 4.2 min on 16 vCPUs (AMD EPYC).", "r²SCAN+U single point with independent-particle optics, 2 runs (48 atoms, 96 k-points, spin-polarised): 2.5 min (1 k-point for the optics, 87 empty bands) and 40 min (135 empty bands) on 16 vCPUs (AMD EPYC).", "Together these used 13 vCPU-hours."]}}